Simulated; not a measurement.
{"material": "amorphous B₂O₃ on Ge", "family": "amorphous insulators on silicon, germanium and other cubic channels", "design": {"channel": "Ge", "host": "B", "guest": null, "share": 0.1, "nitrogen": 0}, "what": "one periodic stack of amorphous B₂O₃ and Ge(001), with two interfaces", "formula": "B64Ge88O112", "method": "A stack is periodic, with two abrupt interfaces on Ge(001), and has no native oxide, interlayer, hydrogen or fixed charge. The insulator has just enough extra anions to take the electrons of the faces' cut bonds. The insulator was melted and quenched between the faces by the learned potential PET-MAD, with every mass set to 25 u, under restraints that keep the channel whole, its back bonds free of anions, the anions apart and the film unpolarised. Then r²SCAN relaxed it for up to about eight steps at one k-point, with the channel's inner planes held, and lined up the two sides by the potentials at their atoms. The insulator's edges are medians over 6 cells of the glass alone, which PET-MAD quenched and r²SCAN relaxed. They are from PBE0 with 1/ε∞ of exact exchange, in one snapshot of PET-MAD's zero-point and 300 K vibrations. The channel's edges are HSE06's at r²SCAN's lattice, with the valence edge raised as spin–orbit coupling raises r²SCAN's. The code is our DFT code, but for the channel's lattice and spin–orbit shift and the glass's ε∞, which are VASP's.", "check_against_measurements": {"summary": "This method failed its check, against internal photoemission from one group on 12 channels and photoemission from seven groups on silicon. Between channels, a change in the insulator's conduction edge over the channel's valence edge was 0.68 eV off (root mean square), where 0.5 was allowed and predicting no change gives 0.70. A change of insulator was 0.69 eV off for electrons, against 0.64, and 0.87 for holes, against 0.92. Without silica, both were about twice as far off as predicting no change. Against internal photoemission, the conduction edges of insulators other than silica lay 0.5 eV too low on silicon, on average, and 0.5 eV too high on germanium. Barriers for holes were 0.7 eV too high on average, and Al₂O₃'s and HfO₂'s on silicon 0.9 to 2.3 eV too high. Nine of the alloy channels weren't compared, SiGe among them. The channel's gap, which the barrier for electrons subtracts, is unchecked, as are the density, the permittivity and the bonds.", "properties": {}}, "caveats": ["The potential feels no long-range field, and it sets where the ions near the interface end up, and so the interface's dipole. Melting eight pairs again in r²SCAN moved their mean barriers by up to 0.7 eV, and the standard errors leave that out.", "A stack has a gap if r²SCAN gives it over 0.3 eV at its one k-point. The others are averaged in, and the mean is unsound if they are the majority.", "By our own rule, a cell is partly crystallised if its cations' strongest Bragg peak is over half a perfect crystal's. Glassy ones have 0.15 to 0.4 of it, and some lie between.", "The hybrid's gaps of these glasses can miss those of real films by about 2 eV either way. Silica's is 9.9 eV against a measured 8.9 (Afanas'ev and Stesmans, 2000)."], "this_stack": {"electron_barrier_ev": 4.933, "hole_barrier_ev": 4.832, "r2scan_gap_at_one_k_point_ev": 1.016}, "mean_of_all_stacks": {"electron_barrier_ev": 5.147, "hole_barrier_ev": 4.619, "percent_with_a_gap": 80.0}, "partly_crystallised": false, "strongest_bragg_peak_of_the_cations": 0.119, "mean_atom_of_the_channel_faces": {"bonds_to_insulator_anions": 2.0, "bonds_to_insulator_cations": 0.0, "bonds_along_the_face": 0.0, "share_with_under_four_bonds": 0.0}, "largest_force_left_ev_angstrom": 0.11, "quench_ps": 13.8, "structure_from_learned_potential": {"lattice_angstrom": [[11.361, 0.0, 0.0], [0.0, 11.361, 0.0], [0.0, 0.0, 34.846]], "sites_fractional": [["Ge", 0.99, 0.9768, 0.4105], ["Ge", 0.2826, 0.2881, 0.4051], ["Ge", 0.9973, 0.4792, 0.4028], ["Ge", 0.2541, 0.7321, 0.407], ["Ge", 0.5345, 0.0079, 0.4121], ["Ge", 0.7731, 0.2848, 0.4098], ["Ge", 0.4971, 0.4906, 0.4036], ["Ge", 0.7809, 0.7678, 0.4062], ["Ge", 0.1353, 0.3738, 0.362], ["Ge", 0.3877, 0.1246, 0.372], ["Ge", 0.124, 0.8657, 0.3689], ["Ge", 0.3802, 0.623, 0.3638], ["Ge", 0.6334, 0.3765, 0.3653], ["Ge", 0.8787, 0.1278, 0.3716], ["Ge", 0.6323, 0.8726, 0.367], ["Ge", 0.8839, 0.6244, 0.3661], ["Ge", 0.0006, 0.2462, 0.3267], ["Ge", 0.2532, 0.9998, 0.3301], ["Ge", 0.0026, 0.7505, 0.3255], ["Ge", 0.2535, 0.5039, 0.3238], ["Ge", 0.5029, 0.2495, 0.3272], ["Ge", 0.7539, 0.005, 0.3277], ["Ge", 0.5035, 0.7527, 0.3261], ["Ge", 0.7533, 0.5047, 0.3259], ["Ge", 0.125, 0.125, 0.2853], ["Ge", 0.375, 0.375, 0.2853], ["Ge", 0.125, 0.625, 0.2853], ["Ge", 0.375, 0.875, 0.2853], ["Ge", 0.625, 0.125, 0.2853], ["Ge", 0.875, 0.375, 0.2853], ["Ge", 0.625, 0.625, 0.2853], ["Ge", 0.875, 0.875, 0.2853], ["Ge", 0.0, 0.0, 0.2445], ["Ge", 0.25, 0.25, 0.2445], ["Ge", 0.0, 0.5, 0.2445], ["Ge", 0.25, 0.75, 0.2445], ["Ge", 0.5, 0.0, 0.2445], ["Ge", 0.75, 0.25, 0.2445], ["Ge", 0.5, 0.5, 0.2445], ["Ge", 0.75, 0.75, 0.2445], ["Ge", 0.125, 0.375, 0.2038], ["Ge", 0.375, 0.125, 0.2038], ["Ge", 0.125, 0.875, 0.2038], ["Ge", 0.375, 0.625, 0.2038], ["Ge", 0.625, 0.375, 0.2038], ["Ge", 0.875, 0.125, 0.2038], ["Ge", 0.625, 0.875, 0.2038], ["Ge", 0.875, 0.625, 0.2038], ["Ge", 0.0, 0.25, 0.163], ["Ge", 0.25, 0.0, 0.163], ["Ge", 0.0, 0.75, 0.163], ["Ge", 0.25, 0.5, 0.163], ["Ge", 0.5, 0.25, 0.163], ["Ge", 0.75, 0.0, 0.163], ["Ge", 0.5, 0.75, 0.163], ["Ge", 0.75, 0.5, 0.163], ["Ge", 0.125, 0.125, 0.1223], ["Ge", 0.375, 0.375, 0.1223], ["Ge", 0.125, 0.625, 0.1223], ["Ge", 0.375, 0.875, 0.1223], ["Ge", 0.625, 0.125, 0.1223], ["Ge", 0.875, 0.375, 0.1223], ["Ge", 0.625, 0.625, 0.1223], ["Ge", 0.875, 0.875, 0.1223], ["Ge", 0.9978, 0.0041, 0.0808], ["Ge", 0.2462, 0.2515, 0.0811], ["Ge", 0.0014, 0.5001, 0.0806], ["Ge", 0.2518, 0.7477, 0.083], ["Ge", 0.5029, 0.9991, 0.0802], ["Ge", 0.7478, 0.2524, 0.0815], ["Ge", 0.5005, 0.5021, 0.0812], ["Ge", 0.7484, 0.7519, 0.0792], ["Ge", 0.1252, 0.3746, 0.0387], ["Ge", 0.3734, 0.128, 0.0428], ["Ge", 0.1308, 0.8777, 0.0448], ["Ge", 0.3741, 0.6237, 0.0413], ["Ge", 0.6301, 0.3843, 0.0412], ["Ge", 0.8718, 0.1312, 0.0402], ["Ge", 0.6267, 0.8772, 0.0358], ["Ge", 0.8807, 0.6302, 0.0401], ["Ge", 0.9765, 0.2736, 0.9988], ["Ge", 0.2706, 0.9799, 0.0046], ["Ge", 0.0319, 0.739, 0.004], ["Ge", 0.2364, 0.5163, 0.9986], ["Ge", 0.4988, 0.257, 0.0053], ["Ge", 0.7608, 0.0042, 0.9962], ["Ge", 0.4726, 0.7654, 0.9997], ["Ge", 0.7766, 0.4861, 0.0002], ["O", 0.2261, 0.2275, 0.6777], ["B", 0.3624, 0.453, 0.7815], ["O", 0.5578, 0.0998, 0.5727], ["O", 0.7141, 0.8147, 0.5291], ["B", 0.2934, 0.1598, 0.5138], ["B", 0.7376, 0.053, 0.4603], ["O", 0.2657, 0.516, 0.7924], ["B", 0.9233, 0.8607, 0.9519], ["B", 0.27, 0.1222, 0.6644], ["B", 0.687, 0.4292, 0.5483], ["B", 0.8592, 0.7636, 0.8984], ["B", 0.3163, 0.9028, 0.5879], ["B", 0.4308, 0.277, 0.8655], ["O", 0.6077, 0.9574, 0.619], ["O", 0.5957, 0.1502, 0.9846], ["O", 0.842, 0.6639, 0.9216], ["O", 0.0178, 0.6148, 0.8622], ["O", 0.6694, 0.0792, 0.4288], ["O", 0.4662, 0.5109, 0.7751], ["B", 0.3926, 0.8782, 0.4575], ["O", 0.7283, 0.1296, 0.6099], ["B", 0.3627, 0.6135, 0.8723], ["B", 0.6159, 0.3613, 0.663], ["O", 0.6268, 0.2263, 0.9214], ["O", 0.2006, 0.0209, 0.9614], ["B", 0.5847, 0.4161, 0.847], ["O", 0.6604, 0.3784, 0.8749], ["B", 0.5227, 0.6676, 0.9222], ["O", 0.5534, 0.2585, 0.6568], ["O", 0.1831, 0.3277, 0.5935], ["B", 0.6696, 0.0385, 0.7992], ["B", 0.1513, 0.0631, 0.7472], ["B", 0.6244, 0.9018, 0.6531], ["B", 0.9086, 0.1738, 0.488], ["O", 0.3536, 0.8264, 0.4899], ["O", 0.3758, 0.8801, 0.9866], ["B", 0.9154, 0.331, 0.8916], ["B", 0.0078, 0.5221, 0.8864], ["B", 0.2433, 0.1071, 0.9384], ["B", 0.4428, 0.0731, 0.5642], ["B", 0.5634, 0.7285, 0.6905], ["O", 0.199, 0.2771, 0.4478], ["O", 0.3435, 0.8626, 0.7173], ["O", 0.2854, 0.8798, 0.7828], ["O", 0.6698, 0.6881, 0.7022], ["O", 0.3114, 0.8356, 0.5552], ["B", 0.4426, 0.2332, 0.6451], ["B", 0.7542, 0.9198, 0.5173], ["O", 0.0195, 0.271, 0.8913], ["B", 0.621, 0.647, 0.462], ["B", 0.9121, 0.9565, 0.5662], ["B", 0.1092, 0.0858, 0.4796], ["B", 0.0722, 0.2115, 0.92], ["O", 0.8649, 0.7558, 0.8597], ["B", 0.9403, 0.3334, 0.6513], ["O", 0.4372, 0.3313, 0.9653], ["B", 0.2827, 0.3214, 0.6064], ["O", 0.8119, 0.1175, 0.674], ["O", 0.5161, 0.3022, 0.7355], ["O", 0.1741, 0.1546, 0.9105], ["B", 0.4466, 0.2681, 0.7656], ["B", 0.8034, 0.9289, 0.7586], ["B", 0.174, 0.5429, 0.458], ["O", 0.6419, 0.3447, 0.5734], ["O", 0.7006, 0.9755, 0.4873], ["B", 0.3924, 0.2645, 0.9359], ["B", 0.6314, 0.0625, 0.6019], ["O", 0.5741, 0.0357, 0.8236], ["O", 0.39, 0.3145, 0.6201], ["O", 0.1894, 0.7048, 0.8028], ["O", 0.9065, 0.2382, 0.7733], ["O", 0.222, 0.4604, 0.4821], ["O", 0.6223, 0.4993, 0.822], ["O", 0.8493, 0.1018, 0.4622], ["B", 0.9372, 0.6776, 0.841], ["B", 0.2056, 0.5246, 0.9177], ["B", 0.2977, 0.927, 0.7466], ["O", 0.9754, 0.9463, 0.5941], ["B", 0.0469, 0.9635, 0.7905], ["O", 0.2049, 0.0223, 0.6612], ["B", 0.5756, 0.5379, 0.7877], ["O", 0.8343, 0.9973, 0.7279], ["B", 0.064, 0.4998, 0.6665], ["B", 0.157, 0.7069, 0.6778], ["O", 0.8523, 0.2673, 0.5042], ["B", 0.7008, 0.2923, 0.8984], ["B", 0.2321, 0.3408, 0.4806], ["O", 0.2408, 0.6382, 0.4476], ["O", 0.7412, 0.0658, 0.9491], ["O", 0.8409, 0.2847, 0.635], ["O", 0.7081, 0.5453, 0.9591], ["O", 0.8931, 0.3797, 0.4212], ["O", 0.6471, 0.603, 0.7652], ["O", 0.6987, 0.938, 0.6816], ["B", 0.9937, 0.1565, 0.7766], ["O", 0.3765, 0.0061, 0.5886], ["O", 0.466, 0.6222, 0.8916], ["B", 0.1328, 0.3017, 0.6738], ["O", 0.2682, 0.0452, 0.7396], ["O", 0.0204, 0.7918, 0.9564], ["B", 0.2729, 0.6228, 0.8099], ["O", 0.931, 0.6648, 0.8025], ["O", 0.1259, 0.6221, 0.9934], ["O", 0.7159, 0.7069, 0.4475], ["O", 0.3893, 0.1305, 0.6553], ["O", 0.6402, 0.6925, 0.9172], ["O", 0.849, 0.9746, 0.535], ["O", 0.8709, 0.3758, 0.9809], ["O", 0.0788, 0.6199, 0.6679], ["B", 0.6554, 0.1492, 0.9501], ["O", 0.6311, 0.4481, 0.6363], ["O", 0.0248, 0.2579, 0.6646], ["O", 0.6973, 0.9433, 0.7773], ["O", 0.3924, 0.1229, 0.5325], ["O", 0.8291, 0.6732, 0.7434], ["O", 0.8172, 0.2682, 0.9005], ["B", 0.2002, 0.9053, 0.6504], ["O", 0.2185, 0.0801, 0.4966], ["O", 0.3513, 0.335, 0.7751], ["O", 0.3535, 0.8446, 0.4219], ["O", 0.8788, 0.9058, 0.9853], ["O", 0.259, 0.5708, 0.8861], ["O", 0.0879, 0.0143, 0.4486], ["O", 0.5604, 0.5608, 0.4433], ["O", 0.06, 0.5331, 0.4454], ["O", 0.983, 0.0611, 0.8012], ["O", 0.2599, 0.6777, 0.6966], ["O", 0.1348, 0.8246, 0.6706], ["B", 0.7123, 0.6515, 0.7368], ["O", 0.4664, 0.6893, 0.9557], ["O", 0.9134, 0.4468, 0.8824], ["O", 0.2793, 0.2798, 0.5103], ["O", 0.5811, 0.6786, 0.4976], ["B", 0.7874, 0.2227, 0.7766], ["O", 0.4616, 0.6929, 0.7074], ["O", 0.2694, 0.4953, 0.9497], ["O", 0.0881, 0.4994, 0.9151], ["O", 0.5573, 0.8045, 0.6597], ["O", 0.3951, 0.3853, 0.4219], ["O", 0.8815, 0.8723, 0.4269], ["O", 0.716, 0.3012, 0.7584], ["O", 0.9586, 0.4532, 0.6529], ["O", 0.3865, 0.3105, 0.9001], ["B", 0.1924, 0.8237, 0.8004], ["B", 0.4927, 0.1237, 0.8206], ["O", 0.4757, 0.9658, 0.4573], ["O", 0.3535, 0.1526, 0.9452], ["O", 0.0953, 0.1678, 0.7547], ["O", 0.1505, 0.4214, 0.678], ["O", 0.8729, 0.8695, 0.9164], ["B", 0.3536, 0.745, 0.7074], ["O", 0.2566, 0.862, 0.6187], ["O", 0.0349, 0.209, 0.9576], ["B", 0.7566, 0.3273, 0.4899], ["O", 0.6694, 0.3747, 0.6976], ["B", 0.7945, 0.1732, 0.6395], ["O", 0.4754, 0.1675, 0.7847], ["B", 0.8785, 0.7279, 0.7742], ["B", 0.6336, 0.3214, 0.7309], ["B", 0.6533, 0.4401, 0.5987], ["O", 0.4759, 0.3658, 0.8426], ["B", 0.7317, 0.632, 0.9328], ["O", 0.0868, 0.9608, 0.7527], ["B", 0.3923, 0.8306, 0.5269], ["O", 0.6949, 0.5263, 0.573], ["O", 0.0965, 0.884, 0.815], ["B", 0.7803, 0.018, 0.6931], ["O", 0.0242, 0.1568, 0.4957], ["O", 0.3643, 0.6478, 0.8348], ["B", 0.6023, 0.7738, 0.5204], ["O", 0.5101, 0.8324, 0.5363], ["O", 0.4363, 0.1635, 0.8533], ["O", 0.8808, 0.8493, 0.7742], ["O", 0.7399, 0.1365, 0.799], ["O", 0.7044, 0.3006, 0.4556], ["O", 0.7127, 0.4195, 0.5107]]}, "structure_after_r2scan": {"lattice_angstrom": [[11.361, 0.0, 0.0], [0.0, 11.361, 0.0], [0.0, 0.0, 34.846]], "sites_fractional": [["Ge", 0.9793, 0.9784, 0.4092], ["Ge", 0.2787, 0.2897, 0.4041], ["Ge", 0.9866, 0.4806, 0.4017], ["Ge", 0.248, 0.7319, 0.4044], ["Ge", 0.52, 0.008, 0.4102], ["Ge", 0.7659, 0.2864, 0.4084], ["Ge", 0.4892, 0.4899, 0.4012], ["Ge", 0.7726, 0.7693, 0.4062], ["Ge", 0.1301, 0.3765, 0.3625], ["Ge", 0.381, 0.1266, 0.3709], ["Ge", 0.1165, 0.8676, 0.3687], ["Ge", 0.3742, 0.6231, 0.3622], ["Ge", 0.6271, 0.3764, 0.3643], ["Ge", 0.872, 0.1294, 0.3714], ["Ge", 0.6249, 0.8726, 0.3673], ["Ge", 0.8743, 0.6247, 0.3661], ["Ge", 0.9986, 0.2455, 0.3265], ["Ge", 0.2503, 0.9982, 0.3293], ["Ge", 0.999, 0.7481, 0.3252], ["Ge", 0.2502, 0.5012, 0.3228], ["Ge", 0.4999, 0.2476, 0.3261], ["Ge", 0.7506, 0.0031, 0.3275], ["Ge", 0.5017, 0.7512, 0.3252], ["Ge", 0.7496, 0.5024, 0.3248], ["Ge", 0.125, 0.125, 0.2853], ["Ge", 0.375, 0.375, 0.2853], ["Ge", 0.125, 0.625, 0.2853], ["Ge", 0.375, 0.875, 0.2853], ["Ge", 0.625, 0.125, 0.2853], ["Ge", 0.875, 0.375, 0.2853], ["Ge", 0.625, 0.625, 0.2853], ["Ge", 0.875, 0.875, 0.2853], ["Ge", 0.0, 0.0, 0.2445], ["Ge", 0.25, 0.25, 0.2445], ["Ge", 0.0, 0.5, 0.2445], ["Ge", 0.25, 0.75, 0.2445], ["Ge", 0.5, 0.0, 0.2445], ["Ge", 0.75, 0.25, 0.2445], ["Ge", 0.5, 0.5, 0.2445], ["Ge", 0.75, 0.75, 0.2445], ["Ge", 0.125, 0.375, 0.2038], ["Ge", 0.375, 0.125, 0.2038], ["Ge", 0.125, 0.875, 0.2038], ["Ge", 0.375, 0.625, 0.2038], ["Ge", 0.625, 0.375, 0.2038], ["Ge", 0.875, 0.125, 0.2038], ["Ge", 0.625, 0.875, 0.2038], ["Ge", 0.875, 0.625, 0.2038], ["Ge", 0.0, 0.25, 0.163], ["Ge", 0.25, 0.0, 0.163], ["Ge", 0.0, 0.75, 0.163], ["Ge", 0.25, 0.5, 0.163], ["Ge", 0.5, 0.25, 0.163], ["Ge", 0.75, 0.0, 0.163], ["Ge", 0.5, 0.75, 0.163], ["Ge", 0.75, 0.5, 0.163], ["Ge", 0.125, 0.125, 0.1223], ["Ge", 0.375, 0.375, 0.1223], ["Ge", 0.125, 0.625, 0.1223], ["Ge", 0.375, 0.875, 0.1223], ["Ge", 0.625, 0.125, 0.1223], ["Ge", 0.875, 0.375, 0.1223], ["Ge", 0.625, 0.625, 0.1223], ["Ge", 0.875, 0.875, 0.1223], ["Ge", 0.9975, 0.0038, 0.0813], ["Ge", 0.2451, 0.2518, 0.0818], ["Ge", 1.0, 0.5009, 0.0813], ["Ge", 0.2513, 0.7469, 0.0825], ["Ge", 0.5017, 0.9982, 0.0805], ["Ge", 0.7488, 0.2499, 0.0822], ["Ge", 0.5011, 0.5018, 0.0824], ["Ge", 0.749, 0.751, 0.0794], ["Ge", 0.1205, 0.3737, 0.0396], ["Ge", 0.3701, 0.1266, 0.0432], ["Ge", 0.1272, 0.8769, 0.0441], ["Ge", 0.3731, 0.6177, 0.0412], ["Ge", 0.6293, 0.3818, 0.0431], ["Ge", 0.8686, 0.1263, 0.04], ["Ge", 0.6226, 0.8719, 0.0362], ["Ge", 0.8803, 0.6282, 0.0394], ["Ge", 0.9715, 0.2717, 0.0008], ["Ge", 0.2707, 0.9775, 0.0047], ["Ge", 0.032, 0.7358, 0.0034], ["Ge", 0.2313, 0.5132, 0.9998], ["Ge", 0.4985, 0.2561, 0.0076], ["Ge", 0.7563, 0.9954, 0.9977], ["Ge", 0.4685, 0.7598, 0.9997], ["Ge", 0.7727, 0.4816, 0.0019], ["O", 0.1564, 0.1899, 0.6748], ["B", 0.3516, 0.4134, 0.7712], ["O", 0.5066, 0.0674, 0.5761], ["O", 0.6706, 0.8143, 0.5282], ["B", 0.2588, 0.1658, 0.5162], ["B", 0.7191, 0.0504, 0.4582], ["O", 0.2642, 0.494, 0.7785], ["B", 0.9121, 0.8491, 0.9515], ["B", 0.1988, 0.0825, 0.6628], ["B", 0.6239, 0.398, 0.549], ["B", 0.8401, 0.7505, 0.8993], ["B", 0.2595, 0.8835, 0.5833], ["B", 0.4148, 0.2567, 0.8689], ["O", 0.5405, 0.922, 0.6228], ["O", 0.5948, 0.1486, 0.9872], ["O", 0.8239, 0.6544, 0.9241], ["O", 0.9918, 0.5987, 0.8641], ["O", 0.6527, 0.081, 0.427], ["O", 0.468, 0.4411, 0.7732], ["B", 0.3737, 0.8855, 0.4547], ["O", 0.6765, 0.0817, 0.6134], ["B", 0.3434, 0.5794, 0.8721], ["B", 0.5375, 0.3228, 0.6637], ["O", 0.6112, 0.2066, 0.9213], ["O", 0.2029, 0.0181, 0.9609], ["B", 0.5699, 0.3903, 0.8475], ["O", 0.6496, 0.3585, 0.8749], ["B", 0.5034, 0.6525, 0.9218], ["O", 0.4834, 0.2144, 0.6586], ["O", 0.119, 0.274, 0.5916], ["B", 0.626, 0.0238, 0.8033], ["B", 0.1053, 0.0108, 0.7425], ["B", 0.5628, 0.863, 0.656], ["B", 0.8833, 0.1772, 0.4872], ["O", 0.3167, 0.8432, 0.4859], ["O", 0.3822, 0.8835, 0.9881], ["B", 0.8994, 0.3177, 0.8956], ["B", 0.985, 0.5118, 0.8904], ["B", 0.2424, 0.1107, 0.94], ["B", 0.3912, 0.0591, 0.5653], ["B", 0.5061, 0.683, 0.691], ["O", 0.1944, 0.2725, 0.4465], ["O", 0.2858, 0.8131, 0.7054], ["O", 0.2377, 0.8118, 0.771], ["O", 0.6112, 0.6528, 0.7071], ["O", 0.2649, 0.8179, 0.5504], ["B", 0.3749, 0.1867, 0.6451], ["B", 0.7264, 0.9091, 0.5141], ["O", 0.0061, 0.2626, 0.8943], ["B", 0.6094, 0.6561, 0.4579], ["B", 0.8875, 0.9322, 0.5628], ["B", 0.0843, 0.0903, 0.4796], ["B", 0.067, 0.209, 0.9225], ["O", 0.8388, 0.7373, 0.8606], ["B", 0.8664, 0.2984, 0.6535], ["O", 0.4405, 0.3353, 0.9678], ["B", 0.2187, 0.2698, 0.6043], ["O", 0.7423, 0.0832, 0.6793], ["O", 0.5025, 0.2038, 0.744], ["O", 0.1727, 0.1606, 0.9127], ["B", 0.403, 0.2106, 0.7658], ["B", 0.7514, 0.8934, 0.7637], ["B", 0.1613, 0.548, 0.455], ["O", 0.6021, 0.3055, 0.5745], ["O", 0.6808, 0.9674, 0.4833], ["B", 0.3916, 0.2697, 0.9388], ["B", 0.5745, 0.023, 0.6051], ["O", 0.5316, 0.0245, 0.8277], ["O", 0.3259, 0.2639, 0.6182], ["O", 0.1732, 0.656, 0.8093], ["O", 0.8711, 0.1905, 0.7727], ["O", 0.2009, 0.4609, 0.4787], ["O", 0.5954, 0.4855, 0.8252], ["O", 0.828, 0.1021, 0.4619], ["B", 0.9069, 0.6543, 0.8425], ["B", 0.1856, 0.5101, 0.9198], ["B", 0.2461, 0.8712, 0.7367], ["O", 0.9473, 0.921, 0.5915], ["B", 0.0018, 0.9066, 0.7842], ["O", 0.1313, 0.9849, 0.6584], ["B", 0.5398, 0.5186, 0.792], ["O", 0.7688, 0.9606, 0.7318], ["B", 0.9949, 0.4631, 0.6634], ["B", 0.0952, 0.666, 0.6692], ["O", 0.8214, 0.2655, 0.5044], ["B", 0.6866, 0.2727, 0.8991], ["B", 0.2115, 0.3416, 0.4791], ["O", 0.2377, 0.636, 0.4448], ["O", 0.7262, 0.0489, 0.9502], ["O", 0.7637, 0.2502, 0.6404], ["O", 0.6928, 0.5356, 0.9621], ["O", 0.8896, 0.3751, 0.4211], ["O", 0.5688, 0.621, 0.7739], ["O", 0.6328, 0.9009, 0.6855], ["B", 0.9529, 0.104, 0.7746], ["O", 0.312, 0.991, 0.5846], ["O", 0.4406, 0.6079, 0.8923], ["B", 0.0635, 0.2649, 0.6711], ["O", 0.2206, 0.9914, 0.7337], ["O", 0.0106, 0.782, 0.9553], ["B", 0.2633, 0.5774, 0.8065], ["O", 0.8899, 0.6282, 0.8048], ["O", 0.1461, 0.639, 0.9926], ["O", 0.7098, 0.7181, 0.4495], ["O", 0.3194, 0.0863, 0.6561], ["O", 0.6218, 0.6662, 0.9153], ["O", 0.8285, 0.9516, 0.531], ["O", 0.867, 0.3731, 0.9817], ["O", 0.0101, 0.5828, 0.6626], ["B", 0.6442, 0.1356, 0.9515], ["O", 0.547, 0.4068, 0.6357], ["O", 0.9531, 0.2221, 0.6651], ["O", 0.6627, 0.9187, 0.7889], ["O", 0.3555, 0.1331, 0.5369], ["O", 0.7629, 0.617, 0.7513], ["O", 0.8033, 0.2502, 0.9033], ["B", 0.1356, 0.8708, 0.6446], ["O", 0.1892, 0.0829, 0.4991], ["O", 0.3226, 0.3005, 0.7623], ["O", 0.3513, 0.8419, 0.4188], ["O", 0.8704, 0.895, 0.9852], ["O", 0.2373, 0.5464, 0.8866], ["O", 0.0697, 0.0166, 0.4489], ["O", 0.5725, 0.5642, 0.4362], ["O", 0.047, 0.5509, 0.4422], ["O", 0.9397, 0.0039, 0.7972], ["O", 0.2026, 0.6307, 0.6839], ["O", 0.073, 0.7829, 0.6626], ["B", 0.6455, 0.6285, 0.7435], ["O", 0.4523, 0.6858, 0.9552], ["O", 0.8917, 0.4345, 0.8884], ["O", 0.2436, 0.2853, 0.5118], ["O", 0.5444, 0.6905, 0.4892], ["B", 0.7509, 0.1923, 0.772], ["O", 0.4009, 0.6379, 0.7028], ["O", 0.2518, 0.4765, 0.9509], ["O", 0.0659, 0.4962, 0.9195], ["O", 0.5042, 0.7596, 0.6606], ["O", 0.389, 0.3873, 0.422], ["O", 0.8728, 0.8742, 0.426], ["O", 0.7004, 0.2704, 0.747], ["O", 0.8855, 0.4178, 0.6535], ["O", 0.388, 0.3126, 0.9025], ["B", 0.1545, 0.7651, 0.7952], ["B", 0.4368, 0.0973, 0.8263], ["O", 0.4553, 0.9736, 0.4557], ["O", 0.3498, 0.1596, 0.9487], ["O", 0.0552, 0.1153, 0.7531], ["O", 0.0834, 0.3849, 0.673], ["O", 0.8592, 0.8569, 0.9163], ["B", 0.2953, 0.6939, 0.6973], ["O", 0.199, 0.8373, 0.6132], ["O", 0.0328, 0.204, 0.9603], ["B", 0.7241, 0.3214, 0.4896], ["O", 0.5814, 0.3464, 0.6991], ["B", 0.7281, 0.1347, 0.6441], ["O", 0.3827, 0.125, 0.7927], ["B", 0.8242, 0.6822, 0.7772], ["B", 0.591, 0.2741, 0.7306], ["B", 0.5764, 0.4017, 0.5984], ["O", 0.4701, 0.325, 0.8414], ["B", 0.7142, 0.6168, 0.9339], ["O", 0.0375, 0.9096, 0.7462], ["B", 0.3492, 0.8266, 0.523], ["O", 0.5937, 0.4946, 0.5723], ["O", 0.054, 0.8239, 0.8071], ["B", 0.7136, 0.981, 0.6974], ["O", 0.0002, 0.1659, 0.4937], ["O", 0.3535, 0.5809, 0.8329], ["B", 0.5609, 0.7752, 0.5164], ["O", 0.4654, 0.8224, 0.534], ["O", 0.3938, 0.1422, 0.8608], ["O", 0.8263, 0.8028, 0.773], ["O", 0.6828, 0.1274, 0.7965], ["O", 0.6875, 0.3074, 0.4526], ["O", 0.6611, 0.3968, 0.5125]]}, "definitions": "The barrier for holes is the channel's valence edge less the insulator's, and that for electrons is the insulator's conduction edge less the channel's. By our own rule, the glass's valence edge passes over one filled level for every 20 anions, which in oxides usually puts it 0.2 to 0.7 eV under the highest, and with nitrogen can put it further. Its conduction edge passes over up to as many empty levels that are spread over fewer than ten atoms.", "run_times": ["r²SCAN and HSE06 on the channel's crystal in our DFT code (8 atoms): 44 s on 16 vCPUs (Intel Xeon).", "melt, quench and vibrations of the glass with PET-MAD, 6 runs (130 atoms): 1,594 to 1,760 s each on 4 vCPUs (Intel Xeon).", "r²SCAN relaxation of the glass in our DFT code, 6 runs (130 atoms): 505 to 1,236 s each on 16 vCPUs (AMD EPYC, Intel Xeon).", "levels of the glass in our DFT code, once with HSE06 and twice with dielectric-dependent PBE0, 6 runs (130 atoms): 222 to 370 s each on 16 vCPUs (AMD EPYC, Intel Xeon).", "melt and quench of the insulator on the channel with PET-MAD, 10 runs (264 atoms): 1,296 to 1,881 s each on 16 vCPUs (AMD EPYC).", "r²SCAN relaxation of the stack in our DFT code, 10 runs (264 atoms): 231 to 494 s each on 16 vCPUs (AMD EPYC, Intel Xeon)."]}